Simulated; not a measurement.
{"formula": "CaHoCuS3", "space_group": "Cmcm", "property": "relaxed structure and formation energy", "method": {"name": "r²SCAN", "program": "our DFT code", "known_error": "On compounds of trivalent lanthanides with 4f in the core in our tests, it missed measured volumes by 1.5% and five formation enthalpies by 0.1 eV per atom on average. Its competing phases and elements may have used any of our builds. Put on one zero, their energies agreed within 0.13 meV per atom in nine of ten, but about one magnetic run in fifty ended in another state."}, "notes": ["A learned potential took the relaxation's first steps, and DFT finished it. No distortion of lower symmetry was looked for, except any that an order of spins or orbitals brings, so the crystal may be unstable against one.", "The hull is built from a list of measured and predicted phases of these elements, in the same method. Most of those were relaxed by a learned potential and then loosely by DFT, which in a few left the potential's cell as it was.", "A label such as S1 counts that element's sites, in the structure's order.", "Ho is calculated as trivalent, with its 4f electrons held in the core, so their moment and levels are left out. Its PAW file is pslibrary's, regenerated with an added f projector that was set by agreement with VASP.", "Holding 4f in the core leaves false steps in formation energy from one lanthanide to the next. The energy above the hull mostly cancels these steps. A frozen 4f shell overstates the lanthanides' contraction. In our r²SCAN tests against measured cells, insulators' volumes were typically 2% too large with Pr or Nd and 1 to 2% too small with Dy to Tm, against 0.5% too large with Y, La or Lu.", "r²SCAN puts Cu's and Ag's filled d levels too high, so such a compound's gap is typically 0.6 to 1.1 eV too narrow, and can close."], "caution": "Some of these results are doubtful; see the notes after them.", "structure": {"cell": {"a": 3.831, "b": 12.573, "c": 10.169}, "sites": [["Ca", "4c", 0, 0.2463, 0.25], ["Ho", "4a", 0, 0, 0], ["Cu", "4c", 0, 0.5233, 0.25], ["S", "4c", 0, 0.9146, 0.25], ["S", "8f", 0, 0.3603, 0.5748]], "relaxed_in": "r²SCAN", "before_relaxation": {"source": "a calculated one from the Alexandria database", "space_group": "Cmcm", "cell": {"a": 3.843, "b": 12.63, "c": 10.213}, "sites": [["Ca", "4c", 0, 0.2455, 0.25], ["Ho", "4a", 0, 0, 0], ["Cu", "4c", 0, 0.5232, 0.25], ["S", "4c", 0, 0.9137, 0.25], ["S", "8f", 0, 0.36, 0.5746]]}}, "values": {"formation_energy_eV_per_atom": -1.905, "energy_above_hull_meV_per_atom": 0, "band_gap_eV": 1.53, "gap_is_direct": false, "least_direct_gap_eV": 1.7, "density_g_per_cm3": 4.95, "volume_Å3_per_atom": 20.41, "magnetic_order_without_4f_moments": "none", "dimensions_of_bonding": 3, "is_polar": false, "nearest_neighbours_Å": {"Cu–S": 2.31, "Ho–S": 2.71, "Ca–S": 2.85}, "neighbours": {"Ca": "8 S (2 at 2.85, 4 at 2.94 and 2 at 3.60 Å) and 3 Cu (2 at 3.40 and 1 at 3.48 Å) [1 more S at 4.17 Å]", "Ho": "6 S (4 at 2.71 and 2 at 2.76 Å) and 4 Cu at 3.20 Å [HoS₆ octahedron]", "Cu": "4 S (2 at 2.31 and 2 at 2.35 Å) and 4 Ho at 3.20 Å [CuS₄ tetrahedron, angles 101 to 112°]", "S1": "2 Cu at 2.35 Å (109° apart), 2 Ho at 2.76 Å and 2 Ca at 2.85 Å", "S2": "1 Cu at 2.31 Å, 2 Ho at 2.71 Å and 3 Ca (2 at 2.94 and 1 at 3.60 Å)"}, "shortest_distances_of_other_pairs_Å": {"Ca–Ca": 3.83, "Ho–Ho": 3.83, "Cu–Cu": 3.83}, "lowest_mixture_of_other_formulas": [{"formula": "HoCuS2", "space_group": "Pnma", "share_of_atoms": 0.667, "formation_energy_eV_per_atom": -1.61, "structure_is_from": "the Materials Project"}, {"formula": "CaS", "space_group": "Fm-3m", "share_of_atoms": 0.333, "formation_energy_eV_per_atom": -2.461, "structure_is_from": "the Materials Project"}], "energy_above_that_mixture_meV_per_atom": -12}, "notes_on_the_results": {"notes": ["Through its 8 S, Ca shares faces with 2 Ca, edges with 4 Ca, 6 Ho and 3 Cu, and corners with 4 Ho and 4 Cu. Through its 6 S, Ho shares edges with 6 Ca, 2 Ho and 4 Cu, and corners with 4 Ca and 2 Ho (Ho–S–Ho 134°). Through its 4 S, Cu shares edges with 3 Ca and 4 Ho, and corners with 4 Ca and 2 Cu (Cu–S–Cu 109°).", "The formation energy is relative to fcc Ca, hcp Ho (taken without spin, though weak 5d moments would lower that metal by about 20 meV per atom in r²SCAN with 4f frozen), fcc Cu and orthorhombic S₈.", "Another structure of this formula, one from OQMD in space group Pnma, lies 3 meV per atom below the crystal, which counts as a tie, and has nearly the same volume.", "No moments survive from a start with parallel spins.", "The band gap is indirect, from Γ to the zone-boundary point k = (0, 1, 0). The least direct gap lies at the zone-boundary point k = (0, 1, 0). Here k is in the reciprocal axes of the conventional cell."]}, "run_times": {"relaxation_and_ground_state": ["The learned potential PET-OMat, first guess at the structure, which DFT may not use (12 atoms): 13 s on 4 vCPUs (AMD EPYC).", "Our DFT code, r²SCAN single point, 2 runs (12 atoms): 20 s (48 k-points, spin-polarised) and 25 s (180 k-points) on 4 vCPUs (Intel Xeon).", "Our DFT code, r²SCAN relaxation (12 atoms, 48 k-points, 6 steps): 25 s on 4 vCPUs (Intel Xeon).", "Our DFT code, r²SCAN single point with band energies, 2 runs (12 atoms, 48 k-points): 12 s (bands at 8 k-points) and 29 s (bands at 66 k-points) on 4 vCPUs (Intel Xeon).", "Together these used 8.3 vCPU-minutes."]}}